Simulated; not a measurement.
{"formula": "V2O5", "space_group": "Cc", "property": "point defect", "of": {"defect": "O vacancy", "site": ["O", "4a", 0.5167, 0.1575, 0.0203]}, "method": {"name": "DD-RSH-CAM supercell at one k-point, with the atoms held where r²SCAN left them after a search in PBEsol, and corrected for its size", "program": "Our DFT code for the hybrid's energies, with VASP 6.6.1 for the search and the defect's orbitals, our DFT code for the band gap and the permittivities, and pydefect 0.10.1 for the correction", "known_error": "Seven anion vacancies' levels were 0.2 eV from measured ones on average. Those checks against measurement, and any on this hybrid's levels in the notes, took its energies from VASP, and weren't repeated with our DFT code's, which are used here."}, "notes": ["Only the nearest neighbours are listed, so longer bonds may be left out.", "The remaining notes are on the crystal's structure and ground state.", "The gap in r²SCAN is typically 20 to 30% too narrow, by our tests."], "caution": "Some of these results are doubtful; see the notes after them.", "values": {"host_band_gap_eV": 4.22, "stable_charges": [2, 1, 0], "further_charges_may_be_stable": true, "transition_levels": [{"charges": "+2/+1", "above_valence_band_eV": 1.48, "below_conduction_band_eV": 2.74}, {"charges": "+1/0", "above_valence_band_eV": null, "below_conduction_band_eV": null}]}, "structure": {"cell": {"a": 7.603, "b": 7.31, "c": 7.568, "beta": 116.41}, "sites": [["V", "4a", 0, 0.1266, 0], ["V", "4a", 0.2024, 0.2708, 0.7061], ["O", "4a", 0.1191, 0.2632, 0.9038], ["O", "4a", 0.1623, -0.0197, 0.1732], ["O", "4a", 0.3306, 0.5039, 0.3222], ["O", "4a", 0.3906, 0.245, 0.6119], ["O", "4a", 0.5167, 0.1575, 0.0203]], "relaxed_in": "r²SCAN", "starting_structure": "a calculated one from the Open Quantum Materials Database"}, "ground_state": {"method": "r²SCAN", "program": "our DFT code", "energy_above_hull_meV_per_atom": 15, "magnetic_order": "none"}, "notes_on_the_results": {"notes": ["Charges from +2 to 0 were calculated, in a supercell of 70 atoms whose images lie 10.5 Å apart. There, at one mean-value k-point, away from Γ, VASP relaxed six defect structures with PBEsol, and then, with r²SCAN, the best at each charge that the defect held. A relaxation stops, often at its first step in the second functional, once it is predicted to gain under 4 meV more in the first or 8 meV in the second, and that gain is counted. One that runs out of steps may have up to 50 meV left. The size correction (after Kumagai and Oba) uses a static permittivity of 16 to 34 by axis. Of three sites it is on the one that is lowest in PBEsol at a charge of +2. Its other charges were started only there, and on another site its levels may differ. Of the five sites that O has, only three were calculated.", "VASP then ran DD-RSH-CAM on two of the defect's structures and on the perfect cell, with the atoms held. Those are the states that were stable in r²SCAN or might become so, and the hybrid hasn't tested any other charge. The valence-band top is the perfect cell's highest level, moved by r²SCAN's step from its k-point to the true top, and the gap of 4.2 eV is DD-RSH-CAM's by our DFT code. DD-RSH-CAM's share of exact exchange falls from 100% at short range to 19% at long range, which is the inverse of the crystal's electronic permittivity, and is half way between at 0.4 Å. Where a band edge is made of d levels whose shell isn't full, DD-RSH-CAM's gap can be far too wide: by 1 to 3 eV in the monoxides from MnO to NiO (Liu et al., 2020, J. Phys.: Condens. Matter 32, 015502). In our tests it is 0.7 eV too wide in TiO₂, whose shell is empty, and in LiCoO₂, whose cobalt has no moment, it is 6.5 eV where HSE06 gives 4.2. Our DFT code then ran each of VASP's DD-RSH-CAM supercells again, with its own PAW files, starting from VASP's spins, and sought no other spin. The hybrid's energies and forces, the potentials for its size corrections and the perfect cell's levels are all our DFT code's. VASP's runs give only the shapes and heights of the defect's orbitals, which decide whether a state counts, and the atoms' shares of the spin.", "As the Fermi level rises through the gap, the defect's charge goes from +2 to +1, then 0. (+2/+1) lies 1.48 eV above the valence-band top and 2.74 eV below the conduction-band bottom. (+1/0) isn't settled: at a charge of 0, a further electron may well be held like the one before it, but this method can't show by how much. It isn't known whether the defect can turn negative.", "Counting from the valence-band top, the study from r²SCAN's energies, in HSE06's gap of 3.0 eV, has (+2/+1) at 2.18 eV; (+1/0) not settled. That puts (+2/+1) 0.80 eV below HSE06's conduction-band bottom. That study's energy at a charge of +1 isn't plain r²SCAN's, whose self-interaction tends to spread a carrier. The trapped electron's energy is taken from its orbital, as calculated in the same structure without that carrier.", "At a charge of +2, one V atom nearby moves 1.0 Å away from the site, and then has 5 O at 1.66 to 1.95 Å. At a charge of +1, with one unpaired electron and 75% of the atoms' spin on one V, one V atom nearby moves 1.0 Å away from the site, and then has 5 O at 1.66 to 1.90 Å.", "At a charge of +1, DD-RSH-CAM leaves a force of 6.6 eV/Å, net of any in the perfect cell, on an atom, so that state might gain up to some tenths of an eV by relaxing. With self-interaction taken out, the study in r²SCAN traps an electron 0.80 eV from the conduction-band bottom, at a charge of +1. Methods can differ by half an eV or more on such a carrier, even on one structure.", "The remaining notes are on the crystal's structure and ground state.", "The crystal lies 15 meV per atom above another structure of this formula, one from our own calculations in space group P4/n."]}, "run_times": {"this_property": ["Our DFT code, r²SCAN DFPT permittivity and Born charges with their ground state (14 atoms, 100 k-points, further k-points of its own for the field's response): 16 s on 16 vCPUs (AMD EPYC).", "Our DFT code, RPA@r²SCAN dielectric matrix at one q-point with its ground state (14 atoms, 3 k-points, 786 empty bands, 150 eV screening cutoff): 14 s on 16 vCPUs (AMD EPYC).", "Our DFT code, DD-RSH-CAM single point (14 atoms, 63 k-points): 2.1 min on 16 vCPUs (AMD EPYC).", "Our DFT code, DD-RSH-CAM's screened stand-in single point with band energies (14 atoms, 63 k-points, bands at 2 k-points): 86 s on 16 vCPUs (AMD EPYC).", "Our DFT code, r²SCAN single point (14 atoms, 63 k-points): 11 s on 4 vCPUs (AMD EPYC).", "Our DFT code, HSE06 single point with band energies (14 atoms, 63 k-points, bands at 2 k-points): 73 s on 16 vCPUs (AMD EPYC).", "Our DFT code, r²SCAN single point with band energies (14 atoms, 96 k-points, bands at 4 k-points): 15 s on 4 vCPUs (AMD EPYC).", "Our DFT code, r²SCAN DFPT Γ-point phonons, permittivity and Born charges with their ground state (14 atoms, 100 k-points, further k-points of its own for the field's response): 50 s on 16 vCPUs (AMD EPYC).", "pydefect, finite-size charge corrections, 13 runs: 2 to 4 s each on 4 vCPUs (AMD EPYC), summing to 34 s.", "Our DFT code, DD-RSH-CAM single point of a supercell, 3 runs (1 k-point): from 6.8 min (69 atoms) to 30 min (69 atoms, spin-polarised) on 4 vCPUs (Intel Xeon), summing to 46 min.", "Its runs, timed or not, include those on the perfect crystal, and the semilocal search for the defect's structures."]}}